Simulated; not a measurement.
{"formula": "Ti5TaC4", "space_group": "C2/m", "property": "surface energy and work function", "of": {"face": "(0 0 1)", "termination": "half a plane of Ti, with Ti at 1.06 Å and C at 1.44 Å beneath it as cut"}, "method": {"name": "r²SCAN on a slab", "program": "dft", "known_error": "In our r²SCAN tests on four faces of Fe and Ni, work functions were 0.25 to 1.0 eV too low, and Fe's mean surface energy matched measurement; other magnets' are untested."}, "notes": ["The slab was started in the crystal's magnetic order, and no other was tried at the face.", "The surface stress is rough: in our test on one face of a metal, it went from 0.8 to 1.9 N/m with the mesh and the thickness.", "The cut leaves half of one plane on each side, and a face that ends in a whole plane can have very different values.", "The cut breaks 43.7 Ti–Ti (3.07 to 3.28 Å), 9.7 Ti–C (2.16 Å) and 4.9 Ti–Ta (3.08 Å) bonds per nm², for the two new faces together.", "The slab is bare and stoichiometric. A learned potential (PET-OMat) chose its cut and starting positions, from which r²SCAN relaxed it. A reconstruction may have been missed, and no other thickness was tried.", "The values leave out spin–orbit coupling."], "caution": "The crystal's structure or ground state is in some doubt; see the notes after the results.", "values": {"surface_energy_J_per_m2": 2.28, "work_function_eV": 3.11, "tensile_surface_stress_averaged_over_directions_N_per_m": 0.2, "outer_atoms_move_out_from_slab_middle_A": {"Ti": -0.24}}, "structure": {"cell": {"a": 13.271, "b": 3.101, "c": 6.17, "beta": 105.03}, "sites": [["Ti", "2a", 0, 0, 0], ["Ti", "4i", 0.3318, 0, 0.1785], ["Ti", "4i", 0.335, 0, 0.648], ["Ta", "2c", 0, 0, 0.5], ["C", "4i", 0.1715, 0, 0.5933], ["C", "4i", 0.496, 0, 0.2411]], "relaxed_in": "r²SCAN", "starting_structure": "a calculated one from the Alexandria database", "slab": {"atoms": 40, "thickness_A": 11.9, "surface_cell": {"a": 6.2, "b": 6.81, "gamma": 103.2}}}, "ground_state": {"method": "r²SCAN", "program": "dft", "energy_above_hull_meV_per_atom": 67, "magnetic_order": "antiferromagnetic"}, "notes_on_the_results": {"notes": ["Another cut of this face gives 2.45 J/m², as the mean of its two sides.", "The remaining notes are on the crystal's structure and ground state.", "Only some starts reach its moments, and DFT often gives such a metal moments that the real one lacks, so this one's may not be real."]}, "run_times": {"this_property": ["The learned potential PET-OMat, first guess at the structure, which DFT may not use (20 atoms): 10 s on 4 vCPUs (AMD EPYC).", "The learned potential PET-OMat, screening and relaxations of candidate slabs, 4 runs: from 69 s (at most 96 atoms, 1 face) to 4.9 min (at most 157 atoms, 7 faces) on 16 vCPUs (AMD EPYC), summing to 12 min.", "r²SCAN relaxation in a fixed cell, 6 runs (spin-polarised, cell with vacuum): from 1.7 min (20 atoms, 72 k-points, 6 steps) to 8.8 min (60 atoms, 36 k-points, 7 steps) on 16 vCPUs (AMD EPYC), summing to 25 min.", "r²SCAN single point, 10 runs: from 35 s (40 atoms, 90 k-points, cell with vacuum) to 9.6 min (60 atoms, 72 k-points, spin-polarised, cell with vacuum) on 16 vCPUs (AMD EPYC), summing to 36 min.", "Together these used 20 vCPU-hours.", "These runs were for 5 cuts of its faces together."]}}